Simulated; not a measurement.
{"formula": "AgInS2", "space_group": "I-42d", "property": "relaxed structure and ground state", "method": {"name": "r²SCAN", "program": "dft", "in_general": "The crystal is relaxed with density functional theory in a plane-wave PAW code, using r²SCAN, a meta-GGA functional, with spin. DFT starts from a learned potential's guess (PET-MAD or PET-OMat) where that lies near the starting structure, and from the starting structure too where the guess goes far. A few collinear magnetic orders are tried wherever a moment survives, and the relaxation keeps the starting symmetry unless such an order lowers it. All this is at 0 K, for perfectly ordered crystals, without zero-point energy, spin–orbit coupling, a Hubbard U or long-range dispersion forces."}, "values": {"volume_Å3_per_atom": 24.62, "density_g_per_cm3": 4.84, "formation_energy_eV_per_atom": -0.576, "cohesive_energy_eV_per_atom": 3.37, "band_gap_eV": 0.82, "least_direct_gap_eV": 0.82, "magnetic_order": "none"}, "structure": {"cell": {"a": 5.897, "c": 11.328}, "sites": [["Ag", "4a", 0, 0, 0], ["In", "4b", 0, 0, 0.5], ["S", "8d", 0.2618, 0.25, 0.125]], "relaxed_in": "r²SCAN", "starting_structure": "a measured one from the Crystallography Open Database", "before_relaxation": {"space_group": "I-42d", "cell": {"a": 5.876, "c": 11.198}, "sites": [["Ag", "4a", 0, 0, 0], ["In", "4b", 0, 0, 0.5], ["S", "8d", 0.2639, 0.25, 0.125]]}}, "measured": ["Measured at an unlisted temperature: a = 5.876 Å and c = 11.198 Å (Vaipolin et al., Crystal Research and Technology, 1988; COD 1509402). The relaxed volume is 1.9% larger. In the measured cell, the relaxed fractional coordinates put every atom within 0.02 Å of its measured place."], "notes_on_the_results": {"notes": ["Relaxed AgInS₂: space group I-42d, 8 atoms in the primitive cell, 24.62 Å³ per atom, 4.84 g/cm³", "Neighbours: Ag has 4 S at 2.56 Å [AgS₄ tetrahedron]. In has 4 S at 2.48 Å [InS₄ tetrahedron]. S has 2 In at 2.48 Å and 2 Ag at 2.56 Å.", "Formation energy: −0.576 eV per atom, from fcc Ag (space group Fm-3m), tetragonal In (space group I4/mmm) and orthorhombic S₈ (space group Fddd).", "Magnetism: no moments survive from a start with parallel spins.", "Band gap (r²SCAN): 0.82 eV, direct, at Γ."]}, "run_times": {"this_calculation": ["r²SCAN single point, 3 runs (8 atoms): from 5 s (200 k-points) to 18 s (256 k-points) on 4 vCPUs, summing to 30 s.", "r²SCAN relaxation (8 atoms, 5×5×5 k-mesh, 5 steps): 7 s on 4 vCPUs (AMD EPYC).", "r²SCAN single point with band energies, 2 runs (8 atoms, 147 k-points): 5 s (bands at 3 k-points) and 38 s (bands at 70 k-points) on 4 vCPUs.", "Together these used 5.3 vCPU-minutes."]}}